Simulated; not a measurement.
{"formula": "Cs4Mg3H10", "space_group": "Cmce", "property": "orbital make-up of the electronic states", "method": {"name": "r²SCAN, with Löwdin's projections of the states", "program": "our DFT code", "known_error": "In our tests on 61 crystals, our DFT code and VASP agreed within 0.05 eV on a centre and 1 point on a share nine times in ten, but another choice of orbitals often changes a share by 10 to 60% of itself, and typically moves a centre by 0.1 eV, or by 0.3 for an early metal's d and 0.7 for a metal's p."}, "notes": ["Our DFT code projects the states on free atoms' orbitals, made orthogonal by Löwdin's method, and our own script averages over energy, so counts and shares are approximate.", "A shell's centre is the mean energy of the middle 80% of its filled states, over all its element's atoms, and its marks are the means around their 10% and 90% points. Its count includes its share of the bonds, so a formally empty shell has one too.", "Energies are from the valence-band top, and states are counted down to −12 eV, or −17 for Cs 5p. A shell may have gaps between its marks, so its centre is a mean and needn't be a level. Weight in a distant band can pull a mark far out, and the centre too.", "The shares of the highest filled and the lowest empty state are means over any states that are degenerate with them. Those within 0.3 eV can differ, since a flatter band nearby can outweigh that state.", "The empty d shell of Cs isn't projected on, so the other atoms' shares take in part of that weight.", "These states are calculated without spin–orbit coupling, which would split Cs 5p.", "The remaining notes are on the crystal's structure and ground state.", "The measured crystal that matches it was made under high pressure, and may be only metastable at normal pressure.", "The gap in r²SCAN is typically 20 to 30% too narrow, by our tests."], "caution": "Some of these results are doubtful; see the notes after them.", "structure": {"cell": {"a": 6.236, "b": 14.729, "c": 13.708}, "sites": [["Cs", "8f", 0, 0.0464, 0.3609], ["Cs", "8f", 0, 0.2459, 0.1056], ["Mg", "4a", 0, 0, 0], ["Mg", "8f", 0, 0.1168, 0.8441], ["H", "8e", 0.25, 0.3918, 0.25], ["H", "8f", 0, 0.0235, 0.1416], ["H", "8f", 0, 0.2553, 0.3535], ["H", "16g", 0.2056, 0.0945, 0.9603]], "relaxed_in": "r²SCAN", "starting_structure": "a measured one, of the deuterated compound, from the Crystallography Open Database"}, "values": {"filled_shells": {"Cs 5p": {"electrons_per_atom": 6.0, "centre_eV": -7.81, "lower_mark_eV": -8.2, "upper_mark_eV": -7.3}, "H 1s": {"electrons_per_atom": 1.7, "centre_eV": -1.34, "lower_mark_eV": -3.6, "upper_mark_eV": -0.3}}, "shares_within_0.3_eV_of_the_valence_band_top_percent": {"H 1s": 94, "the rest": 6}, "shares_within_0.3_eV_of_the_conduction_band_bottom_percent": {"H 1s": 3, "the rest": 97}, "shares_of_the_highest_filled_state_percent": {"H 1s": 92, "the rest": 8}, "shares_of_the_lowest_empty_state_percent": {"the rest": 100}}, "ground_state": {"method": "r²SCAN", "program": "our DFT code", "energy_above_hull_meV_per_atom": 0, "magnetic_order": "none"}, "notes_on_the_results": {"notes": ["The highest energy at which Cs 5p holds most of the states is −7.38 eV, and the next band begins 2.70 eV above that.", "The rest of the states lies in shells that aren't named, such as most elements' outer s, or in no orbital, as between the atoms. At the conduction-band bottom it is so large that the named shells are a poor description. Most metals' empty p shells aren't projected on, so their neighbours' counts and shares take in part of that weight."]}, "run_times": {"this_property": ["Our DFT code, r²SCAN single point with density of states (34 atoms, 75 k-points, 400-point k-mesh for the density of states): 53 s on 16 vCPUs (AMD EPYC)."]}}